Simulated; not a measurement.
{"formula": "La3Ag3Au2", "space_group": "P-62m", "property": "plasma frequency and Fermi velocity", "method": {"name": "r²SCAN", "program": "The DFT code and BoltzTraP2 26.3.1", "known_error": "In our tests on 28 metals, its plasma frequencies missed the measured ones by 13% in the median and were mostly too high, most of all in the magnets Fe and FeSn, at 1.7 and 2.6 times the measured."}, "notes": ["BoltzTraP2 interpolated the bands from 228 irreducible k-points. The sums over the Fermi surface are at 300 K, without spin–orbit coupling. The plasma frequency is Drude's, unscreened. All electrons are taken to have one mean free path λ, which isn't calculated. Correlations that make electrons heavier are left out."], "values": {"plasma_frequency_eV": 3.47, "rms_fermi_velocity_1e5_m_per_s": 3.84, "resistivity_times_mean_free_path_1e-16_ohm_m2": 17.2, "lowest_plasma_frequency_eV": 3.35, "highest_plasma_frequency_eV": 3.7, "resistivity_times_mean_free_path_along_best_axis_1e-16_ohm_m2": 14.8, "resistivity_times_mean_free_path_along_worst_axis_1e-16_ohm_m2": 18.7}, "structure": {"cell": {"a": 7.607, "c": 4.075}, "sites": [["La", "3f", 0.3828, 0, 0], ["Ag", "3g", 0.7714, 0, 0.5], ["Au", "2d", "1/3", "2/3", 0.5]], "relaxed_in": "r²SCAN", "starting_structure": "a calculated one from the Alexandria database"}, "ground_state": {"method": "r²SCAN", "program": "dft", "energy_above_hull_meV_per_atom": 49, "magnetic_order": "none"}, "notes_on_the_results": {"notes": ["The plasma frequency is 3.35 eV in the ab plane and 3.70 along c, with a root mean square of 3.47. On their own k-mesh, these sums have 0.80 states per eV and atom at the Fermi level.", "The resistivity times λ is 18.7 × 10⁻¹⁶ Ω m² in the ab plane and 14.8 along c, with a harmonic mean of 17.2."]}, "run_times": {"this_property": ["r²SCAN single point with band energies, 2 runs (8 atoms, 250 k-points): 23 s (bands at 49 k-points) and 36 s (bands at 108 k-points) on 4 vCPUs (AMD EPYC).", "r²SCAN single point with band energies, 3 runs (8 atoms, 250 k-points): from 16 s (bands at 228 k-points) to 28 s (bands at 320 k-points) on 16 vCPUs (AMD EPYC), summing to 71 s.", "BoltzTraP2, band interpolation and Boltzmann transport, 3 runs (8 atoms, 7 bands): from 4 s (49 irreducible k-points) to 6 s (108 irreducible k-points) on 4 vCPUs (AMD EPYC), summing to 14 s.", "Together these used 24 vCPU-minutes."]}}